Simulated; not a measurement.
{"formula": "MgHfGa6", "space_group": "P4/mmm", "property": "Bader charges", "method": {"name": "r²SCAN, with Bader's analysis of the density", "program": "our DFT code", "known_error": "In our tests on over 100 crystals, our DFT code's and VASP's mean charges of an element differed by 0.01 e in the median, and by about 0.3 e at most, in perchlorates, where our DFT code's match a calculation with all the electrons."}, "notes": ["Sites are numbered by element in the order of the structure's list, and are given only where an element's atoms differ by 0.05 e or more.", "A Bader charge is not an oxidation state: in a salt it's usually smaller, and in an alloy it also counts how the atoms share the space.", "Our own script averages the atoms' charges, and gives any maximum of the density on a bond between two like atoms of a non-metal or metalloid to those atoms.", "Electrons between the atoms, as in an electride, count as an atom's unless the density has a maximum there.", "The values leave out spin–orbit coupling."], "values": {"mean_charges_e": {"Mg": 1.61, "Hf": 1.31, "Ga": -0.49}, "charges_of_unlike_sites_e": {"Ga1": -0.41, "Ga2": -0.52}, "mean_basin_volumes_Å3": {"Mg": 5.9, "Hf": 15.2, "Ga": 19.2}}, "structure": {"cell": {"a": 5.835, "c": 3.999}, "sites": [["Mg", "1a", 0, 0, 0], ["Hf", "1c", 0.5, 0.5, 0], ["Ga", "2f", 0, 0.5, 0], ["Ga", "4k", 0.2471, 0.2471, 0.5]], "relaxed_in": "r²SCAN", "starting_structure": "a calculated one from the Alexandria database"}, "ground_state": {"method": "r²SCAN", "program": "our DFT code", "energy_above_hull_meV_per_atom": 74, "magnetic_order": "none"}, "run_times": {"this_property": ["Our DFT code, r²SCAN single point with Bader charges (8 atoms, 648 k-points): 22 s on 4 vCPUs (AMD EPYC)."]}}